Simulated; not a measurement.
{"formula": "Mg2Mo3O8", "space_group": "P6_3mc", "property": "point defect", "of": {"defect": "interstitial O"}, "method": {"name": "r²SCAN supercell at one k-point, searched from several starting structures in PBEsol, corrected for its size, and set against HSE06's band edges", "program": "VASP 6.6.1, with our DFT code for the band edges and the permittivity, and pydefect 0.10.1 for the correction"}, "notes": ["Charges from 0 to −2 were calculated, in a supercell of 78 atoms whose images lie 10.0 Å apart. There, at one mean-value k-point, away from Γ, VASP relaxed eight defect structures with PBEsol, and then, with r²SCAN, the best at each charge that the defect held. A relaxation stops, often at its first step in the second functional, once it is predicted to gain under 4 meV more in the first or 8 meV in the second, and that gain is counted. One that runs out of steps may have up to 50 meV left. The size correction (after Kumagai and Oba) uses a static permittivity of 7 to 21 by axis.", "O₂ is taken as no richer than at 1000 K and 1 bar, and all else is at 0 K.", "The remaining notes are on the crystal's structure and ground state.", "A real form can lie above another if it is made at high pressure or temperature. DFT can also misrank two forms, as r²SCAN puts rutile above anatase, and hcp Co above bcc."], "caution": "Some of these results are doubtful; see the notes after them.", "structure": {"cell": {"a": 5.752, "c": 10.338}, "sites": [["Mg", "2b", "1/3", "2/3", 0], ["Mg", "2b", "1/3", "2/3", 0.3947], ["Mo", "6c", 0.1826, 0.8174, 0.6799], ["O", "2a", 0, 0, 0.0836], ["O", "2b", "1/3", "2/3", 0.8172], ["O", "6c", 0.1688, 0.8312, 0.2729], ["O", "6c", 0.4836, 0.5164, 0.5492]], "relaxed_in": "r²SCAN", "starting_structure": "a calculated one from the Materials Project"}, "values": {"host_band_gap_eV": 1.9, "stable_charges": [0, -1, -2], "further_charges_may_be_stable": true, "transition_levels": [{"charges": "0/-1", "above_valence_band_eV": 1.18, "below_conduction_band_eV": 0.72}, {"charges": "-1/-2", "above_valence_band_eV": 1.59, "below_conduction_band_eV": 0.31}], "formation_energy_with_fermi_level_at_valence_band_top_eV": {"0": 3.71, "-1": 4.89, "-2": 6.47}, "formation_energy_with_fermi_level_in_mid_gap_eV": 3.71, "growth_for_these_energies": {"favours_the_defect": "most", "chemical_potentials_from_elements_at_0_K_eV": {"O": -2.67}, "in_equilibrium_with": ["solid MgO from the Materials Project", "solid MoO₂ from the Materials Project", "solid MgMoO₄ from the Materials Project"]}, "opposite_growth": {"chemical_potentials_from_elements_at_0_K_eV": {"O": -2.92}, "in_equilibrium_with": ["solid MgO from the Materials Project", "solid MoO₂ from the Materials Project", "solid Mg₃Mo₃O₈ from our own calculations"], "adds_to_formation_energy_eV": 0.24}, "unpaired_electrons": {"0": 0, "-1": 1, "-2": 0}, "capture_of_a_carrier": {"charge_before": -1, "captures": "hole", "zero_phonon_line_eV": 1.18, "relaxation_energy_eV": 0.48, "mean_phonon_energy_meV": 59, "huang_rhys_factor": 8.1, "classical_barrier_to_nonradiative_capture_eV": 0.26, "emission_peak_if_radiative_eV": 0.7, "emission_width_at_300_K_eV": 0.44}}, "ground_state": {"method": "r²SCAN", "program": "our DFT code", "energy_above_hull_meV_per_atom": 59, "magnetic_order": "none"}, "notes_on_the_results": {"notes": ["Aligned by the mean electrostatic potential, HSE06's valence-band top lies 0.53 eV below r²SCAN's, and its conduction-band bottom 0.33 eV above r²SCAN's, whose gap is 1.05 eV with the supercell's settings. Unless it is said below, a deep level stays put while those edges move, so its depth changes by that edge's shift.", "At a charge of −2, it has 1 Mo at 1.84 Å and 1 Mg at 2.06 Å. At a charge of −1, with one unpaired electron and 88% of the atoms' spin on two Mo and two O, it has 1 Mo at 1.81 Å and 1 Mg at 2.06 Å. At a charge of 0, it has 1 Mo at 1.79 Å and 1 Mg at 2.05 Å.", "These energies put the crystal 2 meV per atom above its competing phases of other formulas, which is within the functional's error, so it is taken as level with them, which narrows the chemical potentials' range or fixes them. From its element at 0 K, whatever else that would form, it costs 2.67 eV less.", "At a charge of −1 the defect can capture a hole from the valence-band top, which frees 1.18 eV. The atoms then move, by 1.7 amu^½ Å in mass-weighted distance, and give 0.48 eV to phonons, so the emission peaks at 0.70 eV. Of that relaxation, 0.10 eV is the correction for the cell's size, mostly for the ions' polarisation beyond it. The motion and its forces are only those within the cell. By the forces that set off that motion, the phonons' mean energy is 59 meV, and so the Huang–Rhys factor is 8.1. That makes the band 0.39 eV wide at half its height in the cold, and 0.44 eV at 300 K. The two states' parabolas cross 0.26 eV up, which is the classical barrier to capture without light. Any error in HSE06's gap passes into these energies. Stiff modes rule the phonons' mean energy, so the Huang–Rhys factor is a lower bound. The hole is taken from its band's edge, though by this method it first traps itself in this crystal, by 0.42 eV, which would lower the zero-phonon line by as much. In our tests in GaN, this method's emission peaks were 0.15 to 0.9 eV too low.", "No run was made at a positive charge, since the search stops where PBEsol shows no level of the defect's own for more holes, so such a state isn't ruled out. Not every starting structure settled in the search for a distortion that traps a hole at a charge of −2, so a lower state at a charge of −1 may have been missed.", "The level (−1/−2) lies inside r²SCAN's own conduction band, and would leave the gap if it moved with that edge to HSE06's. By this method, the last electron at a charge of −2 is bound hardly more deeply, if at all, than one that traps itself in the perfect crystal, which gains 0.31 eV with its self-interaction avoided. So it may belong or pass to the host, and that charge may not be stable. Each charge's spin was chosen at a k-point that splits degenerate levels, and in PBEsol unless another came close there, so a higher one may be the true one. Only its likeliest places were calculated, so a lower one may have been missed. Only the nearest neighbours are listed, so longer bonds may be left out.", "The remaining notes are on the crystal's structure and ground state.", "The crystal lies 59 meV per atom above another structure of this formula, one from our own calculations in space group P6_3mc too but with its atoms arranged differently.", "At its size, the gap in r²SCAN is typically 20 to 40% too narrow, by our tests, and can be under half the real one."], "on_the_method": {"known_error": "This sort of defect wasn't checked systematically, but donors' levels deeper than 0.1 eV were 0.4 eV from measured ones on average, and anion vacancies' 0.6 eV; formation energies were 0.5 eV off for Schottky and Frenkel pairs, nearly all in halides, and a like calculation of neutral oxygen vacancies was 0.8 eV off."}}, "run_times": {"this_property": ["Our DFT code, r²SCAN single point (26 atoms, 48 k-points): 7 s on 4 vCPUs (AMD EPYC).", "Our DFT code, HSE06 single point with band energies (26 atoms, 75 k-points, bands at 2 k-points): 2.0 min on 16 vCPUs (AMD EPYC).", "Our DFT code, r²SCAN single point with band energies (26 atoms, 75 k-points, bands at 4 k-points): 11 s on 4 vCPUs (AMD EPYC).", "Our DFT code, r²SCAN DFPT Γ-point phonons, permittivity and Born charges with their ground state (26 atoms, 108 k-points, further k-points of its own for the field's response): 1.9 min on 16 vCPUs (AMD EPYC).", "pydefect, finite-size charge corrections, 6 runs: 2 to 4 s each on 4 vCPUs (AMD EPYC), summing to 14 s.", "Its runs, timed or not, include those on the perfect crystal, and any on an element, but not those behind its hull of competing phases."]}}